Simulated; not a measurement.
{"formula": "C10H10Br4MnN2", "space_group": "C2/c", "property": "magnetic ordering temperature, exchange couplings and magnons", "method": {"name": "r²SCAN+rVV10 fit to collinear orders' energies, with a classical Monte Carlo", "program": "The DFT code and UppASD 6.0.2", "known_error": "On insulators in our tests, it came within a quarter of the measured ordering temperature for 8 of 17, and was mostly too high."}, "notes": ["These values belong to the calculated collinear order, which may well not be the real one, and another order would have others.", "The couplings are from the energies of collinear orders, with the relaxed crystal held. 10 runs were made, in cells of up to 108 atoms. The k-meshes have 16 to 32 points.", "The magnons are from linear spin-wave theory without anisotropy.", "The Curie–Weiss temperature is much rougher than an ordering temperature, and can have the wrong sign where couplings compete.", "A coupling's neighbours are the number of such pairs that an atom of its first site has, on average.", "With the same couplings, quantum spins S would have mean-field and Curie–Weiss temperatures (S + 1)/S times as large as these classical ones.", "For Cr, Mn, Fe and Ni, r²SCAN's couplings are about 1.2 to 2.2 times too strong (judging by Alaei et al., arXiv:2504.15764). Classical spins order too low, which partly hides that in the temperature.", "The remaining notes are on the crystal's structure and ground state.", "Without a U, the gap in r²SCAN+rVV10 of a compound with moments on an open d shell can be several times too narrow.", "r²SCAN+rVV10 can choose the wrong magnetic order, or give one to a crystal that really has none."], "caution": "The crystal's structure or ground state is in some doubt; see the notes after the results.", "structure": {"cell": {"a": 15.831, "b": 13.103, "c": 7.006, "beta": 114.24}, "sites": [["N", "8f", 0.2242, 0.0831, 0.1352], ["H", "8f", 0.0481, 0.2415, 0.905], ["H", "8f", 0.0738, 0.0832, 0.3197], ["H", "8f", 0.2096, 0.2367, 0.1784], ["H", "8f", 0.2089, 0.4147, 0.7512], ["H", "8f", 0.2348, 0.0717, 0.5927], ["Mn", "4e", 0, 0.417, 0.25], ["C", "8f", 0.0472, 0.0798, 0.8332], ["C", "8f", 0.0861, 0.1705, 0.9368], ["C", "8f", 0.1, 0.0098, 0.3909], ["C", "8f", 0.1754, 0.17, 0.0894], ["C", "8f", 0.1892, 0.0061, 0.5421], ["Br", "8f", 0.1036, 0.4363, 0.0236], ["Br", "8f", 0.114, 0.2777, 0.4915]], "relaxed_in": "r²SCAN+rVV10", "starting_structure": "a measured one from the Crystallography Open Database"}, "values": {"neel_temperature_K": 0.88, "mean_field_temperature_K": 2.6, "curie_weiss_temperature_K": -3.9, "model_keeps_the_order": true, "magnon_bandwidth_meV": 0.22, "fastest_magnon_speed_km_per_s": 0.13, "slowest_magnon_speed_km_per_s": 0.05, "mean_spins_with_what_they_induce_μB": {"Mn": 5.0}, "chief_couplings": [{"pair": "Mn–Mn", "distance_Å": 4.12, "neighbours": 2, "spins": "opposed", "J_meV": -0.37}, {"pair": "Mn–Mn", "distance_Å": 7.01, "neighbours": 2, "spins": "parallel", "J_meV": -0.08}, {"pair": "Mn–Mn", "distance_Å": 8.44, "neighbours": 2, "spins": "opposed", "J_meV": -0.05}]}, "ground_state": {"method": "r²SCAN+rVV10", "program": "dft", "energy_above_hull_meV_per_atom": 178, "magnetic_order": "antiferromagnetic", "kind_of_order_is_decided_in_this_method": false}, "notes_on_the_results": {"notes": ["They are fitted to E = −Σ J e·e over pairs of unit vectors, so a positive J favours parallel spins. There are 3 couplings, out to 8.4 Å, which take in those of longer bonds. The fit misses the energies by 0.02 meV per spin, where those energies span 0.86 meV per spin.", "All of one atom's couplings add up to: Mn +0.68 meV. In such a sum each counts as positive where it favours this order. In the model, parallel spins lie 0.85 meV per spin above this order, with the structure held.", "In the model this order is stable against every small turn, so no spiral, canting or other order lies lower.", "The remaining notes are on the crystal's structure and ground state.", "The magnetic order is undecided, since the lowest states are too close to rank with confidence.", "The gap depends on the order: in r²SCAN+rVV10 and on the same k-points, another state, with a net moment of 5.0 μB per formula unit, has a gap that is 0.08 eV narrower."]}, "run_times": {"this_property": ["r²SCAN+rVV10 single point, 10 runs (spin-polarised): from 18 s (54 atoms, 32 k-points) to 78 s (108 atoms, 16 k-points) on 16 vCPUs (AMD EPYC), summing to 6.3 min.", "UppASD, classical Heisenberg Monte Carlo temperature scan with the model's ground state and spin waves (2 spins and 6 couplings per cell, supercells of some thousands of spins): 17 s on 16 vCPUs (Intel Xeon).", "Together these used 1.8 vCPU-hours."]}}